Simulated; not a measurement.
{"formula": "BaAlGe", "space_group": "P-6m2", "property": "surface energy and work function", "of": {"face": "(1 0 -1 1)", "terminations": ["Al, with Ba at 0.51 Å beneath it as cut", "Ge, with Ba at 0.51 Å beneath it as cut"]}, "method": {"name": "r²SCAN on a slab", "program": "dft", "known_error": "In our r²SCAN tests, work functions were 0.2 eV too low on average and up to 0.7 (37 faces of 16 crystals), and five elements' mean surface energies within 21% of measurement; compounds' are untested."}, "notes": ["Those differ slightly, which adds to the error of any difference between the runs, and can by itself fail a check.", "The surface stress is rough: in our test on one face of a metal, it went from 0.8 to 1.9 N/m with the mesh and the thickness.", "The cut breaks 10.7 Ba–Al (3.62 Å), 10.7 Ba–Ge (3.62 Å), 7.1 Ba–Ba (4.35 Å) and 3.6 Al–Ge (2.51 Å) bonds per nm², for the two new faces together.", "The slab's two sides differ, so its energy and stress are their means, and any pair of numbers is in the order of the terminations.", "The slab is bare and stoichiometric. A learned potential (PET-OMat) chose its cut and starting positions, from which r²SCAN relaxed it, with its middle held. A reconstruction may have been missed, and no other thickness was tried."], "structure": {"cell": {"a": 4.352, "c": 5.206}, "sites": [["Ba", "1a", 0, 0, 0], ["Al", "1d", "1/3", "2/3", 0.5], ["Ge", "1f", "2/3", "1/3", 0.5]], "relaxed_in": "r²SCAN", "starting_structure": "a calculated one from the Materials Project", "slab": {"atoms": 15, "thickness_A": 15.3, "surface_cell": {"a": 4.35, "b": 6.79, "gamma": 71.3}}}, "values": {"mean_surface_energy_J_per_m2": 0.59, "work_function_eV": [3.11, 3.21], "mean_tensile_surface_stress_averaged_over_directions_N_per_m": 0.7, "outer_atoms_move_out_from_slab_middle_A": [{"Al": -0.16}, {"Ge": -0.19}]}, "ground_state": {"method": "r²SCAN", "program": "dft", "energy_above_hull_meV_per_atom": 0, "magnetic_order": "none"}, "run_times": {"this_property": ["The learned potential PET-OMat, first guess at the structure, which DFT may not use (3 atoms): 11 s on 4 vCPUs (AMD EPYC).", "The learned potential PET-OMat, screening and relaxations of candidate slabs, 3 runs (at most 112 atoms): from 18 s (1 face) to 74 s (12 faces) on 16 vCPUs, summing to 1.9 min.", "r²SCAN relaxation in a fixed cell, 4 runs (cell with vacuum, 5 steps): from 8 s (9 atoms, 81 k-points) to 44 s (18 atoms, 45 k-points) on 16 vCPUs (AMD EPYC), summing to 2.0 min.", "r²SCAN single point, 3 runs: from 15 s (6 atoms, 1,352 k-points) to 38 s (15 atoms, 104 k-points, cell with vacuum) on 16 vCPUs (AMD EPYC), summing to 90 s.", "r²SCAN single point, 4 runs: from 13 s (3 atoms, 13×13×13 k-mesh) to 62 s (3 atoms, 2,288 k-points) on 4 vCPUs (AMD EPYC), summing to 2.4 min.", "r²SCAN single point (18 atoms, 104 k-points, cell with vacuum): 55 s on 16 vCPUs (AMD EPYC).", "Together these used 1.9 vCPU-hours.", "These runs were for 4 cuts of its faces together."]}}